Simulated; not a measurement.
{"formula": "Ti2CoPdCu2Al2", "space_group": "P-4m2", "property": "magnetic ground state among collinear orders", "method": {"name": "r²SCAN", "program": "dft", "known_error": "On metals of V to Ni other than oxides and halides in our tests, it told rightly whether a magnet has a net moment or is an antiferromagnet in 82 of 96, made strong magnets' net moments 14% too large on average, and gave moments to 13 of 22 that have no magnetic order. Its competing phases and elements may have used any of our builds. Put on one zero, their energies agreed within 0.13 meV per atom in nine of ten, but about one magnetic run in fifty ended in another state."}, "notes": ["The moments are spins alone, and a site's is that within a sphere whose radius is about 0.4 of its atom's shortest bond.", "r²SCAN puts the magnetic metals Cr, Fe and Co too low in energy beside many of their compounds, so one that has been made can seem unstable, most of all where that element is among its competing phases.", "Plain r²SCAN's moments in the antiferromagnetic metals that we tested were about right where the measured ones are large, but 1 to 2 μB too high where those are about 2 μB or less. Plain r²SCAN also gives moments, small or large, to many metals that have no magnetic order."], "caution": "Some of these results are doubtful; see the notes after them.", "structure": {"cell": {"a": 4.23, "c": 6.082}, "sites": [["Ti", "2g", 0, 0.5, 0.2366], ["Co", "1a", 0, 0, 0], ["Pd", "1c", 0.5, 0.5, 0.5], ["Cu", "1b", 0.5, 0.5, 0], ["Cu", "1d", 0, 0, 0.5], ["Al", "2g", 0, 0.5, 0.7573]], "relaxed_in": "r²SCAN", "starting_structure": "a calculated one from the Open Quantum Materials Database"}, "values": {"magnetic_order": "antiferromagnetic", "kind_of_order_is_decided_in_this_method": true, "net_moment_μB_per_formula_unit": 0.0, "site_moments_μB": {"Ti": [0.08, -0.08, 0.0], "Co": [1.44, -1.44]}, "list_of_orders": [{"order": "the ground state's order (spins opposed in half of the Co–Co pairs at 4.25 Å and all at 6.03 Å)", "energy_meV_per_magnetic_atom": -52}, {"order": "spins opposed in half of the Co–Co pairs at 4.25 Å and none at 6.03 Å", "energy_meV_per_magnetic_atom": -33}, {"order": "spins opposed in none of the Co–Co pairs at 4.25 Å and all at 6.03 Å", "energy_meV_per_magnetic_atom": -1.2}, {"order": "spins opposed in all of the Co–Co pairs at 4.25 Å and all at 6.03 Å", "energy_meV_per_magnetic_atom": -0.7}, {"order": "parallel spins", "energy_meV_per_magnetic_atom": 0}]}, "ground_state": {"method": "r²SCAN", "program": "dft", "energy_above_hull_meV_per_atom": 19}, "notes_on_the_results": {"notes": ["By their coarse meshes of k-points, the list's energies can be several meV off.", "Spins are opposed in half of the Co–Co pairs at 4.23 Å and in all at 5.98 Å. The spins form alternating (101) layers, 3.5 Å apart.", "This is the lowest state found from seven collinear starts. The list's distances and energies, per Co, are from rougher runs with fewer k-points, on the structure relaxed from parallel spins. With the two compared states relaxed and with the full k-points, this state lies 52 meV per Co below parallel spins. The list leaves out further states, from +5.3 up."]}}